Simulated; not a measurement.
{"formula": "Mg3Ag", "space_group": "P6_3/mmc", "property": "electric field gradients and quadrupole couplings", "method": {"name": "r²SCAN", "program": "dft", "known_error": "In our tests on 74 crystals, 83 quadrupole couplings of various elements lay typically 10% from the measured ones, and within 25% four times in five, though small ones can be far off."}, "notes": ["The gradients are for atoms at rest. Vzz is the tensor's principal value of largest size. A coupling is the size of eQVzz/h, for the isotope's tabulated quadrupole moment Q (Stone, IAEA, INDC(NDS)-0833, 2021)."], "caution": "Some of these results are doubtful; see the notes after them.", "values": {"sites": {"Mg": {"Vzz_1e21_V_per_m2": 0.16, "asymmetry": 0.14, "Vzz_axis": "at right angles to c (towards a neighbouring Ag)", "isotope": "25Mg", "quadrupole_coupling_size_MHz": 0.768, "highest_NQR_line_MHz": 0.23}, "Ag": {"Vzz_1e21_V_per_m2": -1.04, "asymmetry": 0.0}}}, "structure": {"cell": {"a": 6.132, "c": 4.864}, "sites": [["Mg", "6h", 0.8287, 0.6574, 0.25], ["Ag", "2c", "1/3", "2/3", 0.25]], "relaxed_in": "r²SCAN", "starting_structure": "a calculated one from the Materials Project"}, "ground_state": {"method": "r²SCAN", "program": "dft", "energy_above_hull_meV_per_atom": 20, "magnetic_order": "none"}, "notes_on_the_results": {"notes": ["At Mg, a coarser mesh of k-points changes the gradient by 7%.", "Among the atoms of Mg, Vzz lies along 3 different directions.", "At Ag, a coarser mesh of k-points may change the gradient by up to a quarter, or by 0.04 × 10²¹ V/m² where it is small.", "The remaining notes are on the crystal's structure and ground state.", "Another structure of this formula, one built by analogy with a form of Mg₃Au, in space group P-3c1, lies 14 meV per atom below the crystal."]}, "run_times": {"this_property": ["r²SCAN single point with electric field gradients (8 atoms, 3,332 k-points): 6 s on 16 vCPUs (AMD EPYC).", "r²SCAN single point with electric field gradients (8 atoms, 1,573 k-points): 20 s on 4 vCPUs (Intel Xeon).", "Together these used 2.9 vCPU-minutes."]}}